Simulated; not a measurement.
{"formula": "LaY2Ni", "space_group": "P4/mmm", "property": "plasma frequency and Fermi velocity", "method": {"name": "r²SCAN", "program": "The DFT code and BoltzTraP2 26.3.1", "known_error": "In our tests on 28 metals, its plasma frequencies missed the measured ones by 13% in the median and were mostly too high, most of all in the magnets Fe and FeSn, at 1.7 and 2.6 times the measured."}, "notes": ["BoltzTraP2 interpolated the bands from 1155 irreducible k-points. The sums over the Fermi surface are at 300 K, without spin–orbit coupling. The plasma frequency is Drude's, unscreened. All electrons are taken to have one mean free path λ, which isn't calculated. Correlations that make electrons heavier are left out."], "values": {"plasma_frequency_eV": 4.03, "rms_fermi_velocity_1e5_m_per_s": 3.84, "resistivity_times_mean_free_path_1e-16_ohm_m2": 12.3, "lowest_plasma_frequency_eV": 3.31, "highest_plasma_frequency_eV": 4.35, "resistivity_times_mean_free_path_along_best_axis_1e-16_ohm_m2": 10.8, "resistivity_times_mean_free_path_along_worst_axis_1e-16_ohm_m2": 17.3}, "structure": {"cell": {"a": 3.451, "c": 9.142}, "sites": [["La", "1a", 0, 0, 0], ["Y", "2h", 0.5, 0.5, 0.3255], ["Ni", "1b", 0, 0, 0.5]], "relaxed_in": "r²SCAN", "starting_structure": "a calculated one from the Alexandria database"}, "ground_state": {"method": "r²SCAN", "program": "dft", "energy_above_hull_meV_per_atom": 69, "magnetic_order": "none"}, "notes_on_the_results": {"notes": ["The plasma frequency is 4.35 eV in the ab plane and 3.31 along c, with a root mean square of 4.03. On their own k-mesh, these sums have 1.15 states per eV and atom at the Fermi level.", "The resistivity times λ is 10.8 × 10⁻¹⁶ Ω m² in the ab plane and 17.3 along c, with a harmonic mean of 12.3.", "The remaining notes are on the crystal's structure and ground state.", "Another structure of this formula, one from Alexandria in space group Pnma, lies 63 meV per atom below the crystal."]}, "run_times": {"this_property": ["r²SCAN single point with band energies, 6 runs (4 atoms, 384 k-points): from 12 s (bands at 84 k-points) to 34 s (bands at 440 k-points) on 4 vCPUs (Intel Xeon), summing to 2.3 min.", "r²SCAN single point with band energies (4 atoms, 384 k-points, bands at 1,155 k-points): 7 s on 16 vCPUs (Intel Xeon).", "BoltzTraP2, band interpolation and Boltzmann transport, 4 runs (4 atoms, 4 bands): from 4 s (440 irreducible k-points) to 10 s (1,155 irreducible k-points) on 4 vCPUs (AMD EPYC), summing to 24 s.", "Together these used 13 vCPU-minutes."]}}